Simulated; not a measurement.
{"formula": "Cu4O(SeO3)3", "space_group": "P-1", "property": "band gap and magnetic moments under pressure", "method": {"name": "r²SCAN, from cells of slightly less and more volume with the shape and atoms relaxed, at 0 K", "program": "dft", "known_error": "In our tests of r²SCAN on nine mostly stiff crystals without moments, the gap's dE/d ln V was on average 1.0 eV from the measured one and its dE/dP 7 meV per GPa, though a soft crystal's error per GPa can be many times that, and those tests say nothing of a magnet's slopes."}, "notes": ["The remaining notes are on the crystal's structure and ground state.", "r²SCAN can choose the wrong magnetic order, or give one to a crystal that really has none."], "caution": "Some of these results are doubtful; see the notes after them.", "structure": {"cell": {"a": 8.012, "b": 8.182, "c": 8.357, "alpha": 77.81, "beta": 65.6, "gamma": 81.49}, "sites": [["Cu", "2i", 0.0162, 0.3718, 0.1737], ["Cu", "2i", 0.1067, 0.1622, 0.4807], ["Cu", "2i", 0.1799, 0.5493, 0.3901], ["Cu", "2i", 0.4119, 0.4441, 0.7324], ["Se", "2i", 0.1025, 0.2081, 0.8315], ["Se", "2i", 0.3362, 0.8125, 0.5294], ["Se", "2i", 0.4464, 0.2808, 0.1175], ["O", "2i", 0.0171, 0.6424, 0.0421], ["O", "2i", 0.0298, 0.3853, 0.3956], ["O", "2i", 0.0379, 0.7926, 0.2741], ["O", "2i", 0.1296, 0.9215, 0.5729], ["O", "2i", 0.2602, 0.6542, 0.7115], ["O", "2i", 0.2774, 0.3191, 0.6622], ["O", "2i", 0.2842, 0.3321, 0.0296], ["O", "2i", 0.3497, 0.1322, 0.2927], ["O", "2i", 0.3576, 0.7063, 0.3631], ["O", "2i", 0.4111, 0.4577, 0.2181]], "relaxed_in": "r²SCAN", "starting_structure": "a calculated one from the Materials Project"}, "values": {"gap_slope_with_pressure_meV_per_GPa": 6.0, "gap_slope_with_log_volume_eV": -0.2, "least_direct_gap_slope_with_log_volume_eV": -0.16, "log_moment_slope_with_log_volume": -0.04, "hydrostatic_bulk_modulus_GPa": 33.6}, "ground_state": {"method": "r²SCAN", "program": "dft", "energy_above_hull_meV_per_atom": 0, "band_gap_eV": 1.04, "magnetic_order": "antiferromagnetic"}, "notes_on_the_results": {"notes": ["With 2% less and more volume (steps of 0.02 in ln V), and the shape and atoms relaxed, in the same magnetic order, the pressure changes by +0.70 and −0.65 GPa, which is a bulk modulus of 33.6 GPa. Each 1% of volume changes a by 0.35%, b by 0.45% and c by 0.24%, and the angles too.", "The r²SCAN gap changes by +4 meV when squeezed and by −4 meV when stretched, so dE/d ln V is −0.20 eV and dE/dP is 6.0 meV per GPa.", "The least direct gap changes by +4 meV when squeezed and by −3 meV when stretched, so its dE/d ln V is −0.16 eV and its dE/dP is 4.8 meV per GPa.", "The integral of the spin density's size, which is 0.22 μB per atom, changes by +0.08% when squeezed and by −0.09% when stretched, so d ln m/d ln V is −0.04.", "A slope of under 1 eV in the volume is within the method's error, so even its sign is unsure.", "The remaining notes are on the crystal's structure and ground state.", "Without a U, the gap in r²SCAN of a compound with moments on an open d shell can be several times too narrow."]}, "run_times": {"this_property": ["r²SCAN relaxation in a fixed cell, 9 runs (68 atoms, 60 k-points, spin-polarised): from 5.0 min (3 steps) to 14 min (6 steps) on 16 vCPUs (AMD EPYC), summing to 75 min.", "r²SCAN single point with band energies, 3 runs (68 atoms, 60 k-points, spin-polarised): from 2.8 min (bands at 30 k-points) to 4.0 min (bands at 54 k-points) on 16 vCPUs (AMD EPYC), summing to 10 min.", "Together these used 23 vCPU-hours."]}}